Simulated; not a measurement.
{"formula": "CuAuGa2O4", "space_group": "P-6m2", "property": "surface energy and band edges", "of": {"face": "(1 1 -2 0)", "termination": "CuAuGa2O4, with CuAuGa2O4 at 1.49 Å beneath it as cut"}, "method": {"name": "r²SCAN on a slab, with HSE06 for the band edges that are marked so", "program": "dft", "known_error": "In our tests on ten faces, ionisation energies were on average 0.4 eV off in HSE06 and 0.8 in r²SCAN, and up to 1.1 and 1.7 too low (MgO), and seven faces' affinities 0.3 and 0.4 eV off on average, and up to 0.9 and 1.2; the surface energy is untested."}, "notes": ["The cut breaks 13.0 Ga–O (1.99 Å) bonds per nm², besides 6.5 Au–Au (2.99 Å) contacts, for the two new faces together.", "The slab is bare and stoichiometric. A learned potential (PET-OMat) chose its cut and starting positions, from which r²SCAN relaxed it, with its middle held. A reconstruction may have been missed.", "The values leave out spin–orbit coupling.", "The remaining notes are on the crystal's structure and ground state.", "r²SCAN binds monovalent Cu in oxides too weakly against divalent Cu and the metal, by about 0.1 eV for each Cu atom in our test against measurement. So it makes Cu₂O unstable against CuO and Cu, though the real one is stable.", "r²SCAN puts Cu's and Ag's filled d levels too high, so such a compound's gap is typically 0.8 to 1.5 eV too narrow, and can close."], "structure": {"cell": {"a": 2.986, "c": 11.879}, "sites": [["Cu", "1a", 0, 0, 0], ["Au", "1d", "1/3", "2/3", 0.5], ["Ga", "2i", "2/3", "1/3", 0.2402], ["O", "2g", 0, 0, 0.1556], ["O", "2h", "1/3", "2/3", 0.3236]], "relaxed_in": "r²SCAN", "starting_structure": "a calculated one from the Open Quantum Materials Database", "slab": {"atoms": 88, "thickness_A": 16.4, "surface_cell": {"a": 5.17, "b": 11.88, "gamma": 90.0}}}, "values": {"surface_energy_J_per_m2": 1.15, "ionisation_energy_eV": 4.76, "electron_affinity_eV": 4.08, "ionisation_energy_hse06_eV": 5.11, "electron_affinity_hse06_eV": 3.62, "gap_at_face_eV": 0.68, "tensile_surface_stress_averaged_over_directions_N_per_m": 1.1, "outer_atoms_move_out_from_slab_middle_A": {"Cu": -0.12, "Au": 0.04, "Ga": -0.2, "O": 0.03}}, "ground_state": {"method": "r²SCAN", "program": "dft", "energy_above_hull_meV_per_atom": 77, "magnetic_order": "none"}, "run_times": {"this_property": ["The learned potential PET-OMat, first guess at the structure, which DFT may not use (8 atoms): 10 s on 4 vCPUs (AMD EPYC).", "The learned potential PET-OMat, screening and relaxations of candidate slabs, 5 runs (at most 128 atoms): from 72 s (1 face) to 5.0 min (13 faces) on 16 vCPUs, summing to 12 min.", "r²SCAN single point, 18 runs: from 24 s (48 atoms, 30 k-points, cell with vacuum) to 8.9 min (128 atoms, 50 k-points, cell with vacuum) on 16 vCPUs, summing to 52 min.", "r²SCAN single point, 12 runs: from 26 s (8 atoms, 414 k-points) to 5.8 min (8 atoms, 2,907 k-points) on 4 vCPUs (Intel Xeon), summing to 23 min.", "r²SCAN relaxation in a fixed cell, 6 runs (cell with vacuum): from 18 s (32 atoms, 16 k-points, 4 steps) to 5.5 min (128 atoms, 8 k-points, 6 steps) on 16 vCPUs, summing to 8.8 min.", "r²SCAN single point with band energies, 3 runs (cell with vacuum): from 32 s (48 atoms, 30 k-points, bands at 27 k-points) to 15 min (128 atoms, 15 k-points, bands at 22 k-points) on 16 vCPUs, summing to 20 min.", "r²SCAN single point with band energies, 2 runs (8 atoms, bands at 1 k-point): 9 s (243 k-points) and 10 s (300 k-points) on 4 vCPUs (Intel Xeon).", "HSE06 single point with band energies (8 atoms, 243 k-points, bands at 2 k-points): 44 s on 16 vCPUs (Intel Xeon).", "HSE06 single point, 3 runs (cell with vacuum): from 58 s (32 atoms, 12 k-points) to 5.8 min (80 atoms, 6 k-points) on 16 vCPUs, summing to 11 min.", "Together these used 30 vCPU-hours.", "These runs were for 6 cuts of its faces together."]}}